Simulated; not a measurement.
{"formula": "CaZnOS", "space_group": "P6_3mc", "property": "Seebeck coefficient against doping and temperature", "of": {"carriers": "holes"}, "method": {"name": "Boltzmann equation at a constant relaxation time, on HSE06's bands with spin–orbit coupling", "program": "The DFT code and BoltzTraP2 26.3.1", "known_error": "In our only tests with gaps over 1 eV in r²SCAN, on three oxides and TiCoSb, whose gaps reach 2.2 eV, it fell short of all 14 measured coefficients, typically by a third. Our tests had bands that were fitted to HSE06's levels at fewer k-points. Our checks add no k-points between the lines that a note describes, so a value can occasionally be off by several times what they show, above all where many bands cross near an edge, as in a supercell."}, "notes": ["Each mass is that of one parabolic band with as many holes and the same conductivity or Seebeck coefficient.", "The values without an axis are for grains of all orientations side by side.", "While one sign of carrier conducts, the coefficient depends on how the relaxation time changes with energy, and not on its length. The second set of values has scattering in proportion to the density of states, which in doped crystals missed measurements by more, nearly always falling short, and sometimes had the wrong sign.", "The highest power factor is sought among the dopings of 10¹⁷ to 10²¹ per cm³ that give the coefficient the carriers' own sign, and leave the Fermi level within 0.5 eV of the gap.", "Doping only moves the Fermi level in the static crystal's bands, which is crude at 10²¹ per cm³. Phonon drag and polarons are left out, and whether the crystal can be so doped or so heated isn't calculated.", "The remaining notes are on the crystal's structure and ground state.", "The gap in r²SCAN is typically 20 to 30% too narrow, by our tests."], "values": {"net_doping_per_cm3": [1e+18, 1e+19, 1e+20, 1e+21], "seebeck_coefficient_microvolt_per_K": {"300 K": [542, 349, 180, 58], "600 K": [657, 459, 268, 105], "900 K": [714, 516, 321, 143]}, "seebeck_coefficient_with_scattering_by_density_of_states_microvolt_per_K": {"300 K": [441, 251, 112, 30], "600 K": [573, 376, 195, 62], "900 K": [640, 443, 251, 91]}, "seebeck_coefficient_by_axis_microvolt_per_K": {"a": {"300 K": [543, 350, 182, 60], "600 K": [660, 462, 271, 107], "900 K": [717, 519, 323, 144]}, "c": {"300 K": [536, 341, 160, null], "600 K": [627, 429, 236, null], "900 K": [null, null, null, null]}}, "conductivity_over_relaxation_time_1e18_per_ohm_m_s": {"300 K": [0.027, 0.27, 2.6, 25], "600 K": [0.026, 0.26, 2.6, 24], "900 K": [0.024, 0.24, 2.4, 22]}, "conductivity_over_relaxation_time_by_axis_1e18_per_ohm_m_s": {"a": {"300 K": [0.037, 0.36, 3.5, 34], "600 K": [0.035, 0.35, 3.5, 33], "900 K": [0.033, 0.33, 3.3, 31]}, "c": {"300 K": [0.0092, 0.091, 0.87, null], "600 K": [0.0073, 0.073, 0.7, null], "900 K": [null, null, null, null]}}, "fermi_level_below_the_valence_band_top_eV": {"300 K": [-0.09, -0.03, 0.05, 0.21], "600 K": [-0.25, -0.13, 0.0, 0.2], "900 K": [-0.43, -0.25, -0.07, 0.17]}, "conductivity_mass_in_electron_masses": {"300 K": [1.0, 1.0, 1.1, 1.1], "600 K": [1.1, 1.1, 1.1, 1.2], "900 K": [1.2, 1.2, 1.2, 1.3]}, "seebeck_mass_in_electron_masses": {"300 K": [1.5, 1.5, 1.7, 2.0], "600 K": [1.8, 1.8, 1.8, 1.9], "900 K": [1.8, 1.8, 1.9, 1.9]}, "highest_power_factor_over_relaxation_time_1e10_W_per_m_K2_s": {"300 K": 9.7, "600 K": 27, "900 K": 46}, "doping_at_that_power_factor_per_cm3": {"300 K": 3e+20, "600 K": 6e+20, "900 K": 9e+20}, "seebeck_coefficient_at_that_power_factor_microvolt_per_K": {"300 K": 119, "600 K": 133, "900 K": 151}, "gap_of_these_bands_eV": 4.02}, "structure": {"cell": {"a": 3.75, "c": 11.333}, "sites": [["Ca", "2b", "1/3", "2/3", 0], ["Zn", "2a", 0, 0, 0.229], ["O", "2a", 0, 0, 0.0616], ["S", "2b", "1/3", "2/3", 0.3107]], "relaxed_in": "r²SCAN", "starting_structure": "a calculated one from the Materials Project"}, "ground_state": {"method": "r²SCAN", "program": "dft", "energy_above_hull_meV_per_atom": 5, "magnetic_order": "none"}, "notes_on_the_results": {"notes": ["HSE06's levels were calculated at every k-point. A rough fit to them, from r²SCAN's bands, served only to choose the first of those k-points.", "The bands have a gap of 4.02 eV, against a gap of 3.37 eV in r²SCAN with spin–orbit coupling.", "Within 0.3 eV of their top, the valence bands have maxima at Γ (one valley), at Γ (one valley, 0.05 eV lower) and at A (one valley, 0.14 eV lower). Valleys with a barrier of under 15 meV between them count as one. Where two bands cross, the interpolation can make the crossing look like a valley.", "The sums count the calculated bands' states within 1.2 eV of the band edges, with BoltzTraP2's limit on the Fermi function's argument (fd._FD_XMAX) set to 60. For the second set, our script finds the mean squared velocity at each energy in bins of 0.005 meV, on up to eight randomly shifted k-meshes.", "BoltzTraP2 interpolated the bands from 96 k-points that symmetry leaves distinct, and misses further points near the edges by about 3 meV. The crystal's lattice planes lie up to 11.3 Å apart, so each k-point near a band edge was put on a line of 16 across the zone, at right angles to those planes. As a check, the sums were repeated with lines of half as many, and with a Fourier series that is smoother from one line to the next, each time with other random shifts. That changes the given tables of Seebeck coefficients and conductivities by 5% or less, with a coefficient's size taken as at least 86 μV/K and at most 500. Any that it changes by over 5%, or doesn't give, is null, as is an axis's coefficient wherever its conductivity is. So is any mass or power factor that rests on one, or itself changes by over 10%, or whose best doping isn't settled."]}, "run_times": {"this_property": ["r²SCAN+SOC single point with band energies, 2 runs (8 atoms, 72 k-points): 14 s (bands at 27 k-points) and 16 s (bands at 42 k-points) on 16 vCPUs (AMD EPYC).", "r²SCAN+SOC single point with band energies, 2 runs (8 atoms, 72 k-points): 19 s (bands at 6 k-points) and 23 s (bands at 10 k-points) on 4 vCPUs (AMD EPYC).", "Gaussian-process model of a hybrid's correction to the bands, 3 runs: 1 s each on 4 vCPUs (Intel Xeon), summing to 3 s.", "HSE06+SOC single point with band energies, 4 runs (8 atoms, 50 k-points, light settings): from 75 s (bands at 10 k-points) to 13 min (bands at 75 k-points) on 16 vCPUs, summing to 25 min.", "BoltzTraP2, band interpolation and Boltzmann transport, 3 runs (8 atoms, 16 bands): from 22 s (72 irreducible k-points) to 29 s (96 irreducible k-points) on 4 vCPUs (AMD EPYC), summing to 76 s.", "BoltzTraP2, band interpolation and search for valleys (8 atoms, 16 bands, 55 irreducible k-points): 5 s on 4 vCPUs (AMD EPYC).", "Together these used 7.1 vCPU-hours."]}}